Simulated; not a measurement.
{"formula": "SnSe", "space_group": "Pnma", "property": "point defect", "of": {"defect": "N on Se's site"}, "method": {"name": "HSE06 supercell at one k-point, with the atoms relaxed from where r²SCAN+rVV10 left them after a search in PBEsol, and corrected for its size, with r²SCAN+rVV10's changes of energy in a larger supercell of 96 atoms", "program": "VASP 6.6.1, with our DFT code for the band gap and the permittivities, and pydefect 0.10.1 for the correction", "known_error": "Only two deep acceptors' levels were checked, which were 0.06 and 0.13 eV deeper than measured; those tests had no larger supercell and no relaxation in the hybrid."}, "notes": ["Charges from +1 to −1 were calculated, in a supercell of 48 atoms whose images lie 10.0 Å apart. There, at one mean-value k-point, away from Γ, VASP relaxed 20 defect structures with PBEsol, and then, with r²SCAN+rVV10, the best at each charge that the defect held. A relaxation stops, often at its first step in the second functional, once it is predicted to gain under 4 meV more in the first or 8 meV in the second, and that gain is counted. One that runs out of steps may have up to 50 meV left. The size correction (after Kumagai and Oba) uses a static permittivity of 26 to 37 by axis.", "Only the nearest neighbours are listed, so longer bonds may be left out.", "A shallow level's depth isn't the hybrid's own, since the model takes its mass and permittivity from the study in r²SCAN."], "caution": "Some of these results are doubtful; see the notes after them.", "values": {"host_band_gap_eV": 1.05, "stable_charges": [0, -1], "transition_levels": [{"charges": "0/-1", "above_valence_band_eV": 0.0, "below_conduction_band_eV": 1.05, "kind": "shallow acceptor"}]}, "structure": {"cell": {"a": 11.528, "b": 4.121, "c": 4.577}, "sites": [["Sn", "4c", 0.1179, 0.25, 0.1162], ["Se", "4c", 0.3536, 0.25, 0.0145]], "relaxed_in": "r²SCAN+rVV10", "starting_structure": "a calculated one from the Materials Project"}, "ground_state": {"method": "r²SCAN+rVV10", "program": "our DFT code", "energy_above_hull_meV_per_atom": 0, "magnetic_order": "none"}, "notes_on_the_results": {"notes": ["VASP then relaxed the perfect cell and three of the defect's structures in HSE06, on the same lattice but without dispersion forces. The perfect cell's atoms moved by up to 0.02 Å, which gained 0.01 eV, and the defect's structures were given the same moves beforehand. The valence-band top is the perfect cell's highest level, moved by r²SCAN's step from its k-point to the true top. The gap of 1.05 eV is HSE06's by our DFT code on r²SCAN's structure, plus the 0.01 eV by which relaxing widened it at the cell's k-point. These values leave out spin–orbit coupling, which narrows the ground state's gap by 0.03 eV.", "With r²SCAN+rVV10, VASP also relaxed the states that are stable or nearly so in a larger supercell, of 96 atoms whose images lie 14.7 Å apart, and corrected them likewise. That changed their energies by +0.09 eV at −1. HSE06 wasn't run in that cell, and its energies at those charges are given the same changes.", "As the Fermi level rises through the gap, the defect's charge goes from 0 to −1. (0/−1) is shallow: no deeper state of its hole was found, and a hydrogen-like model with a calculated band mass of 0.38 free-electron masses binds it by under 0.01 eV. No positive state was found to be stable in the gap (though the crossing (+1/−1) lies only 0.06 eV inside the valence band).", "Counting from the valence-band top, the study from r²SCAN+rVV10's energies, in HSE06's gap of 1.04 eV on r²SCAN's structure, has (0/−1) shallow, under 0.01 eV from the valence-band top by a hydrogen-like model.", "At a charge of −1, it has 3 Sn at 2.12 Å, where Se had 3 Sn at 2.76 Å, and lies 0.5 Å off the site.", "At a charge of +1 it can rearrange, but the best such structure that was found misses being stable by 0.13 eV where it comes nearest: it has 1 Se at 1.97 Å and 3 Sn at 2.22 to 2.34 Å, where Se had 3 Sn at 2.76 Å, and lies 1.8 Å off the site, and one Sn atom has moved 1.1 Å towards the defect's site.", "In HSE06 some of the charge is in a band at a charge of 0, so that state is left out.", "The defect's own relaxation in HSE06 gained 0.02 eV at +1 and 0.01 eV at −1.", "These further numbers aren't settled. A state at a charge of 0 isn't counted, since some of the charge is in a band. If it is counted, then by HSE06's own states, at +1, 0 and −1, (0/−1) lies 0.22 eV above the valence-band top. The energy of so spread a hole depends on the cell. At its one k-point, the perfect crystal's highest filled level lies 0.08 eV below the valence-band top, and the hole gains up to 0.10 eV by exchange with itself.", "The remaining notes are on the crystal's structure and ground state.", "At its size, the gap in r²SCAN+rVV10 is typically 20 to 40% too narrow, by our tests, and can be under half the real one."]}, "run_times": {"this_property": ["Our DFT code, r²SCAN single point, 2 runs (8 atoms): 13 s (192 k-points) and 19 s (48 k-points) on 4 vCPUs.", "Our DFT code, r²SCAN single point with band energies, 4 runs (8 atoms): from 7 s (96 k-points, bands at 4 k-points) to 11 s (48 k-points, bands at 50 k-points) on 4 vCPUs, summing to 35 s.", "Our DFT code, HSE06 single point with band energies (8 atoms, 72 k-points, bands at 7 k-points): 93 s on 16 vCPUs (AMD EPYC).", "Our DFT code, r²SCAN DFPT Γ-point phonons, permittivity and Born charges with their ground state (8 atoms, 100 k-points, 440-point k-mesh for the density and further k-points of its own for the field's response): 1.7 min on 16 vCPUs (AMD EPYC).", "pydefect, finite-size charge corrections, 21 runs: 2 to 4 s each on 4 vCPUs, summing to 45 s.", "Its runs, timed or not, include those on the perfect crystal, and the semilocal search for the defect's structures."]}}